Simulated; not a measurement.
{"formula": "Cd2Zn2TeSe3", "space_group": "C2", "property": "orbital make-up of the electronic states", "method": {"name": "r²SCAN+rVV10, with Löwdin's projections of the states", "program": "our DFT code", "known_error": "In our tests on 61 crystals, our DFT code and VASP agreed within 0.05 eV on a centre and 1 point on a share nine times in ten, but another choice of orbitals often changes a share by 10 to 60% of itself, and typically moves a centre by 0.1 eV, or by 0.3 for an early metal's d and 0.7 for a metal's p."}, "notes": ["Our DFT code projects the states on free atoms' orbitals, made orthogonal by Löwdin's method, and our own script averages over energy, so counts and shares are approximate.", "A shell's centre is the mean energy of the middle 80% of its filled states, over all its element's atoms, and its marks are the means around their 10% and 90% points. Its count includes its share of the bonds, so a formally empty shell has one too.", "In our tests against measurement (in arXiv:1505.05245 and arXiv:2007.11150), r²SCAN put the d states of Zn and Cd 1.6 to 3.2 eV too high.", "Energies are from the valence-band top, and states are counted down to −17 eV. A shell may have gaps between its marks, so its centre is a mean and needn't be a level. Weight in a distant band can pull a mark far out, and the centre too.", "The shares of the highest filled and the lowest empty state are means over any states that are degenerate with them. Those within 0.3 eV can differ, since a flatter band nearby can outweigh that state.", "These states are calculated without spin–orbit coupling, which would split Se 4p and Te 5p.", "The remaining notes are on the crystal's structure and ground state.", "The gap in r²SCAN+rVV10 is typically 20 to 30% too narrow, by our tests.", "With spin–orbit coupling a gap in r²SCAN+rVV10 is usually too narrow, so it needn't be nearer the real one than the gap without."], "caution": "Some of these results are doubtful; see the notes after them.", "structure": {"cell": {"a": 13.194, "b": 6.001, "c": 6.009, "beta": 116.52}, "sites": [["Cd", "4c", 0.1294, 0, 0.869], ["Zn", "4c", 0.1299, 0.5229, 0.3917], ["Te", "2a", 0, 0.2897, 0], ["Se", "2b", 0, 0.7364, 0.5], ["Se", "4c", 0.2499, 0.2645, 0.7224]], "relaxed_in": "r²SCAN+rVV10", "starting_structure": "a calculated one from the Open Quantum Materials Database"}, "values": {"filled_shells": {"Cd 4d": {"electrons_per_atom": 10.0, "centre_eV": -8.13, "lower_mark_eV": -8.3, "upper_mark_eV": -7.9}, "Zn 3d": {"electrons_per_atom": 10.0, "centre_eV": -6.5, "lower_mark_eV": -6.7, "upper_mark_eV": -6.2}, "Te 5s": {"electrons_per_atom": 1.9, "centre_eV": -10.79, "lower_mark_eV": -11.0, "upper_mark_eV": -7.2}, "Te 5p": {"electrons_per_atom": 5.1, "centre_eV": -1.91, "lower_mark_eV": -4.8, "upper_mark_eV": -0.6}, "Se 4p": {"electrons_per_atom": 5.2, "centre_eV": -2.44, "lower_mark_eV": -5.1, "upper_mark_eV": -0.8}}, "shares_within_0.3_eV_of_the_valence_band_top_percent": {"Se 4p": 60, "Te 5p": 32, "Zn 3d": 3, "Cd 4d": 3, "the rest": 3}, "shares_within_0.3_eV_of_the_conduction_band_bottom_percent": {"Se 4p": 7, "Te 5s": 7, "Te 5p": 3, "the rest": 83}, "shares_of_the_highest_filled_state_percent": {"Se 4p": 61, "Te 5p": 31, "Zn 3d": 3, "Cd 4d": 3, "the rest": 2}, "shares_of_the_lowest_empty_state_percent": {"Te 5s": 8, "the rest": 92}}, "ground_state": {"method": "r²SCAN+rVV10", "program": "our DFT code", "energy_above_hull_meV_per_atom": 25, "magnetic_order": "none"}, "notes_on_the_results": {"notes": ["At the conduction-band bottom the band is so light that few k-points lie near it, so the shares within 0.3 eV of it may be off by 10 points.", "The rest of the states lies in shells that aren't named, such as most elements' outer s, or in no orbital, as between the atoms. At the conduction-band bottom it is so large that the named shells are a poor description. Most metals' empty p shells aren't projected on, so their neighbours' counts and shares take in part of that weight."]}, "run_times": {"this_property": ["Our DFT code, r²SCAN+rVV10 single point with density of states (8 atoms, 5×5×5 k-mesh, 11×11×11 k-mesh for the density of states): 47 s on 16 vCPUs (AMD EPYC)."]}}